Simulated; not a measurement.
{"formula": "MnIrSi", "space_group": "P-62m", "property": "magnetocrystalline anisotropy and orbital moments", "method": {"name": "r²SCAN with spin–orbit coupling, in the projected form, by second variation, summed by tetrahedra, without the spins' canting", "program": "dft", "known_error": "On 20 ferromagnetic metals in our tests, given their measured structures and orders, it had the measured easy direction for 16 and the anisotropy constant within a factor of two for 10, but another order can reverse its sign. r²SCAN has no unique form for spins that can tilt. On 60 random magnets with small cells, in the DFT code but with smearing, older PAW data and coarser k-meshes, the spin–orbit part in its multicollinear form, which we trust less, differed from the projected form's by a median of 21%, and had the other sign for 6."}, "notes": ["With so heavy an element, second variation can be a third off a self-consistent result.", "The anisotropy is for 0 K, and includes the dipolar energy. We haven't tested the orbital moments against measurements.", "An element's sites are numbered as they come in the structure.", "The remaining notes are on the crystal's structure and ground state.", "r²SCAN can give a metal moments that are too large, or that the real one lacks, and can choose the wrong order.", "r²SCAN's large moments on Mn made several metals' volumes over 5% too large in our tests."], "caution": "The crystal's structure or ground state is in some doubt; see the notes after the results.", "values": {"anisotropy_constant_MJ_per_m3": -3.16, "anisotropy_energy_meV_per_magnetic_atom": -0.83, "easy_plane_at_right_angles_to": "c", "direction_is_clear_of_the_k_point_error": true, "field_that_turns_it_out_of_the_plane_T": 7.3, "spin_magnetisation_T": 1.09, "orbital_moments_μB": {"spins along c": {"Mn": 0.042, "Ir": 0.037, "Si2": 0.004}, "spins along a": {"Mn": 0.047, "Ir": 0.029, "Si2": -0.002}}}, "structure": {"cell": {"a": 6.344, "c": 3.624}, "sites": [["Mn", "3f", 0.4094, 0, 0], ["Ir", "3g", 0.741, 0, 0.5], ["Si", "1a", 0, 0, 0], ["Si", "2d", "1/3", "2/3", 0.5]], "relaxed_in": "r²SCAN", "starting_structure": "a calculated one from the Open Quantum Materials Database"}, "ground_state": {"method": "r²SCAN", "program": "dft", "energy_above_hull_meV_per_atom": 36, "magnetic_order": "ferromagnetic"}, "notes_on_the_results": {"notes": ["Spin–orbit coupling is added to the collinear state by second variation. In r²SCAN the spin moments within atomic spheres are Mn 3.78, Ir 0.21, Si2 −0.11 μB.", "The spins lie in the plane at right angles to c. Along c they cost 0.83 meV per magnetic atom more, so K = −3.16 MJ/m³, to within about 0.21 from the k-points and how they are summed.", "In meV per magnetic atom, the energy along a less that along c is made of −0.78 from spin–orbit coupling in second variation with smearing, −0.04 from removing the smearing and −0.01 from the dipolar fields between the atoms (without a sample's shape). Half the change in each element's spin–orbit energy is Mn −0.05, Ir −0.70, Si −0.01. That splits what two elements cause together equally between them, and would add up to the first part if second order were exact.", "Orbital moments are means over a site's atoms, projected on orthogonalised (Löwdin) atomic orbitals, in second variation, and positive where parallel to the atom's spin.", "As a magnet it has no easy axis, and so no magnetic hardness.", "The dipolar part is summed over the spin density of the run without spin–orbit coupling. It leaves out each atom's field on itself, taking an atom to be all the points that lie nearest to it.", "In its projected form, r²SCAN sees the spin density only along the direction that is being tested, so a tilt of the spins away from that direction has no exchange field. Symmetry lets the spins cant when they lie along some of these directions. The projected form leaves out the energy of that canting, which can exceed the whole anisotropy, and reverse its sign.", "The finest k-mesh has 9,720 points. The directions' energies are summed on it by tetrahedra, which have no smearing but converge more slowly with the k-mesh. The density, the spin and orbital moments and the elements' shares have a Gaussian smearing of 0.1 eV. The PAW data and the cutoff, of 627 eV, are the defaults of the DFT code.", "The remaining notes are on the crystal's structure and ground state.", "The crystal lies 36 meV per atom above another structure of this formula, one from the Materials Project in space group Pnma."]}, "run_times": {"this_property": ["r²SCAN single point (9 atoms, 360 k-points, spin-polarised): 30 s on 4 vCPUs (Intel Xeon).", "NumPy and SciPy, dipolar sum over the spin density: 6 s on 4 vCPUs (Intel Xeon).", "r²SCAN single point with force-theorem magnetic anisotropy, continued from the converged state, 2 runs (9 atoms, 360 k-points, spin-polarised): 3.6 min (2,880-point k-mesh for the non-self-consistent bands) and 7.5 min (9,720-point k-mesh for the non-self-consistent bands) on 4 vCPUs (Intel Xeon).", "Together these used 47 vCPU-minutes."]}}